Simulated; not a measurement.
{"series": "Core levels of the products of the adsorption of the hydrides of group 15 on bare RuAl(110)", "what_changes": "the element", "about": "These values are gathered from the members' own records, and the series may have further members that aren't given here. A pair of members is compared in the methods that have both. The methods disagree on it if two put it in opposite orders, each by more than any stated margin, and it's otherwise too close to tell if one is within that margin. Signs are counted likewise. A percentage is null where the mean size is within the margin. Agreement between methods doesn't show that they're right.", "quantities": [{"quantity": "shift of the named atom's line from the free molecule's, in eV", "methods_and_checks": ["Plane-wave PAW DFT in VASP 6.6.1, as the difference of total energies with and without a core hole, corrected on a surface for the hole's periodic images. Each functional takes the same structure, which r²SCAN+rVV10 in our DFT code relaxed, mostly from a learned potential's proposal. Each element's binding energies are tied to one measured line, so the functionals' agreement on their size shows little, and it's their changes between members that test them. The runs have a frozen core, and on our test molecules r²SCAN's 2p shifts of Al, Si, P and S were on average 6 to 7% larger than all-electron PySCF's, by up to 0.6 eV, and some metals' were off by as large a share or more. A small shift whose initial- and final-state parts nearly cancel can be off by a larger one. A member with unlike atoms of an element gives the sort that its note names. Unless the quantity names an element, that atom can be of another element from one member to the next, as the one that binds comes first. Outside metals each face has its own zero, its vacuum level, so a change of binding energy between faces includes that of their potentials, and spectra wouldn't show it as it stands. Members can differ in their site and coverage, and their own records have the known errors."], "members": [{"member": "PH3", "note": "2p3/2 of P in HP, bonded to H, and to 2 Ru of the surface; counted from free PH3's P bonded to 3 H; its sort is unchecked against measurements", "r²SCAN": -3.24, "RPBE": -3.36, "PBEsol": -3.07}, {"member": "AsH3", "note": "3d5/2 of As in AsH, bonded to H, and to 2 Ru and Al of the surface; counted from free AsH3's As bonded to 3 H; its sort is unchecked against measurements", "r²SCAN": -3.72, "RPBE": -3.74, "PBEsol": -3.49}], "agreement": {"margin": 0.1, "all methods": {"on_each_member's_sign": {"agree": 2, "disagree": 0}, "on_each_pair's_order": {"agree": 1, "disagree": 0}}, "RPBE against r²SCAN": {"on_each_member's_sign": {"agree": 2, "disagree": 0}, "on_each_pair's_order": {"agree": 1, "disagree": 0}, "mean_difference": -0.07, "mean_absolute_difference_as_percent_of_the_mean_size": 2.0, "mean_absolute_difference_in_changes_between_members_as_percent_of_their_mean_size": 20.8}, "PBEsol against r²SCAN": {"on_each_member's_sign": {"agree": 2, "disagree": 0}, "on_each_pair's_order": {"agree": 1, "disagree": 0}, "mean_difference": 0.2, "mean_absolute_difference_as_percent_of_the_mean_size": 5.7, "mean_absolute_difference_in_changes_between_members_as_percent_of_their_mean_size": 12.5}}}, {"quantity": "shift from the substrate's own line, of a surface atom that the species has changed, in eV", "methods_and_checks": ["Plane-wave PAW DFT in VASP 6.6.1, as the difference of total energies with and without a core hole, corrected on a surface for the hole's periodic images. Each functional takes the same structure, which r²SCAN+rVV10 in our DFT code relaxed, mostly from a learned potential's proposal. Each element's binding energies are tied to one measured line, so the functionals' agreement on their size shows little, and it's their changes between members that test them. The runs have a frozen core, and on our test molecules r²SCAN's 2p shifts of Al, Si, P and S were on average 6 to 7% larger than all-electron PySCF's, by up to 0.6 eV, and some metals' were off by as large a share or more. A small shift whose initial- and final-state parts nearly cancel can be off by a larger one. A member with unlike atoms of an element gives the sort that its note names. Unless the quantity names an element, that atom can be of another element from one member to the next, as the one that binds comes first. Outside metals each face has its own zero, its vacuum level, so a change of binding energy between faces includes that of their potentials, and spectra wouldn't show it as it stands. Members can differ in their site and coverage, and their own records have the known errors."], "members": [{"member": "PH3", "note": "3d5/2 of surface Ru bonded to H, 6 Al and 4 Ru, and to P of the species; its sort is unchecked against measurements", "r²SCAN": 0.56, "RPBE": 0.52, "PBEsol": 0.49}, {"member": "AsH3", "note": "3d5/2 of surface Ru bonded to H, 6 Al and 4 Ru, and to As of the species; its sort is unchecked against measurements", "r²SCAN": 0.35, "RPBE": 0.32, "PBEsol": 0.31}], "agreement": {"margin": 0.1, "all methods": {"on_each_member's_sign": {"agree": 2, "disagree": 0}, "on_each_pair's_order": {"agree": 1, "disagree": 0}}, "RPBE against r²SCAN": {"on_each_member's_sign": {"agree": 2, "disagree": 0}, "on_each_pair's_order": {"agree": 1, "disagree": 0}, "mean_difference": -0.035, "mean_absolute_difference_as_percent_of_the_mean_size": 7.7, "mean_absolute_difference_in_changes_between_members_as_percent_of_their_mean_size": 4.8}, "PBEsol against r²SCAN": {"on_each_member's_sign": {"agree": 2, "disagree": 0}, "on_each_pair's_order": {"agree": 1, "disagree": 0}, "mean_difference": -0.055, "mean_absolute_difference_as_percent_of_the_mean_size": 12.1, "mean_absolute_difference_in_changes_between_members_as_percent_of_their_mean_size": 14.3}}}]}